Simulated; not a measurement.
{"formula": "AlO(OH)", "space_group": "Pmn2_1", "property": "the elastic constants, and the bulk, shear and Young's moduli", "method": {"name": "small strains, starting from the crystal as relaxed in revTPSS", "program": "VASP 6.6.1", "run_in": "revTPSS", "as_run": ["VASP strained the relaxed crystal, in revTPSS."], "in_general": "The cell is strained slightly along each independent direction, its atoms are relaxed, and the elastic constants are read from the stresses, in the ground state's own method and magnetic order. The moduli are Hill's means for a dense polycrystal at 0 K. They say how a perfect crystal gives at first, and nothing of when it yields or breaks. Our DFT code, VASP or ABINIT gives the forces and stresses, and our own scripts fit the constants to them. Outside our DFT code they also relax the atoms, and they correct VASP's stress for its cutoff."}, "notes": ["VASP strained the relaxed crystal, in revTPSS."], "values": {"bulk_modulus_in_GPa": 166, "shear_modulus_in_GPa": 134, "Young's_modulus_in_GPa": 317}, "structure": {"cell": {"a": 2.845, "b": 4.269, "c": 4.74}, "sites": [["Al", "2a", 0, 0.2208, 0], ["O", "2a", 0, -0.0027, 0.3381], ["O", "2a", 0, 0.5045, 0.6473], ["H", "2a", 0, 0.3133, 0.5191]], "relaxed_in": "revTPSS", "starting_structure": "a measured one from the Crystallography Open Database"}, "notes_on_the_results": {"notes": ["Elastic constants in GPa (atoms relaxed under strains of about 1%, x along a and y in the plane of a and b): C₁₁ = 409, C₁₂ = 71.8, C₁₃ = 101, C₂₂ = 324, C₂₃ = 47.4, C₃₃ = 335, C₄₄ = 153, C₅₅ = 123, C₆₆ = 119.", "A polycrystal, by Hill's mean: bulk modulus 166 GPa, shear modulus 134 GPa, Young's modulus 317 GPa, Poisson's ratio 0.18."]}, "run_times": {"this_calculation": ["The learned potential PET-OMat, finite-difference Hessian to precondition DFT's relaxation, 7 runs (8 atoms): 12 to 15 s each on 4 vCPUs (AMD EPYC), summing to 94 s.", "VASP, revTPSS relaxation in a fixed cell for the elastic constants, 6 runs (8 atoms, 320 k-points, 3 steps): 68 to 96 s each on 16 vCPUs, summing to 7.7 min.", "VASP, revTPSS relaxation in a fixed cell for the elastic constants (8 atoms, 320 k-points, 2 steps): 87 s on 4 vCPUs (AMD EPYC).", "Together these used 2.2 vCPU-hours."]}}